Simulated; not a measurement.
{"formula": "Y8Zn", "space_group": "I4/mmm", "property": "Bader charges", "method": {"name": "r²SCAN, with Bader's analysis of the density", "program": "our DFT code", "known_error": "In our tests on over 100 crystals, our DFT code's and VASP's mean charges of an element differed by 0.01 e in the median, and by about 0.3 e at most, in perchlorates, where our DFT code's match a calculation with all the electrons."}, "notes": ["Sites are numbered by element in the order of the structure's list, and are given only where an element's atoms differ by 0.05 e or more.", "A range is over the atoms of one site, which the magnetic order or its distortion makes unlike.", "A Bader charge is not an oxidation state: in a salt it's usually smaller, and in an alloy it also counts how the atoms share the space.", "Our own script averages the atoms' charges, and gives any maximum of the density on a bond between two like atoms of a non-metal or metalloid to those atoms.", "Electrons between the atoms, as in an electride, count as an atom's unless the density has a maximum there."], "caution": "The crystal's structure or ground state is in some doubt; see the notes after the results.", "structure": {"cell": {"a": 10.695, "c": 4.875}, "sites": [["Y", "8h", 0.3391, 0.3391, 0], ["Y", "8i", 0.3305, 0, 0], ["Zn", "2a", 0, 0, 0]], "relaxed_in": "r²SCAN", "starting_structure": "a calculated one from the Alexandria database"}, "values": {"mean_charges_e": {"Y": 0.33, "Zn": -1.84}, "charges_of_unlike_sites_e": {"Y1": {"from": 0.2, "to": 0.26}, "Y2": 0.44}, "mean_basin_volumes_Å3": {"Y": 29.2, "Zn": 38.2}, "electrons_outside_the_atoms_per_formula_unit": 0.77}, "ground_state": {"method": "r²SCAN", "program": "our DFT code", "energy_above_hull_meV_per_atom": 162, "magnetic_order": "antiferromagnetic"}, "notes_on_the_results": {"notes": ["The density has maxima away from the nuclei, whose 0.77 electrons per formula unit belong to no atom.", "The basins leave out 3% of the cell, where the density is under 0.001 electrons per bohr³ or belongs to no atom.", "The remaining notes are on the crystal's structure and ground state.", "DFT often gives a metal weak moments that the real one lacks, so this one's may not be real.", "In its magnetic order, a distortion strains the crystal by up to 0.3% and shifts atoms by up to 0.03 Å, which is averaged out in the structure that is given."]}, "run_times": {"this_property": ["Our DFT code, r²SCAN single point with Bader charges, with its SCF unconverged (36 atoms, 96 k-points, spin-polarised): 22 min on 16 vCPUs (Intel Xeon).", "Our DFT code, r²SCAN single point with Bader charges (36 atoms, 96 k-points, spin-polarised): 29 min on 32 vCPUs (Intel Xeon).", "Together these used 22 vCPU-hours."]}}